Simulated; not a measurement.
{"formula": "Y3MnRh8", "space_group": "R3m", "property": "Bader charges", "method": {"name": "r²SCAN, with Bader's analysis of the density", "program": "our DFT code", "known_error": "In our tests on over 100 crystals, our DFT code's and VASP's mean charges of an element differed by 0.01 e in the median, and by about 0.3 e at most, in perchlorates, where our DFT code's match a calculation with all the electrons."}, "notes": ["Sites are numbered by element in the order of the structure's list, and are given only where an element's atoms differ by 0.05 e or more.", "A Bader charge is not an oxidation state: in a salt it's usually smaller, and in an alloy it also counts how the atoms share the space.", "Our own script averages the atoms' charges, and gives any maximum of the density on a bond between two like atoms of a non-metal or metalloid to those atoms.", "Electrons between the atoms, as in an electride, count as an atom's unless the density has a maximum there.", "The remaining notes are on the crystal's structure and ground state.", "r²SCAN can give a metal moments that are too large, or that the real one lacks, and can choose the wrong order."], "caution": "The crystal's structure or ground state is in some doubt; see the notes after the results.", "structure": {"cell": {"a": 5.252, "c": 25.719}, "sites": [["Y", "3a", 0, 0, 0], ["Y", "3a", 0, 0, 0.1282], ["Y", "3a", 0, 0, 0.5099], ["Mn", "3a", 0, 0, 0.6329], ["Rh", "3a", 0, 0, 0.3161], ["Rh", "3a", 0, 0, 0.8163], ["Rh", "9b", 0.1671, 0.8329, 0.3987], ["Rh", "9b", 0.167, 0.833, 0.9008]], "relaxed_in": "r²SCAN", "starting_structure": "a calculated one from the Alexandria database"}, "values": {"mean_charges_e": {"Y": 1.69, "Mn": 0.78, "Rh": -0.73}, "charges_of_unlike_sites_e": {"Rh1": -0.65, "Rh2": -0.81, "Rh3": -0.74, "Rh4": -0.72}, "mean_basin_volumes_Å3": {"Y": 14.3, "Mn": 13.8, "Rh": 18.5}}, "ground_state": {"method": "r²SCAN", "program": "our DFT code", "energy_above_hull_meV_per_atom": 37, "magnetic_order": "antiferromagnetic"}, "notes_on_the_results": {"notes": ["The remaining notes are on the crystal's structure and ground state.", "A non-collinear magnetic order, of which none was calculated, is likely to be lower.", "In its magnetic order, a distortion shifts atoms by up to 0.01 Å, which is averaged out in the structure that is given."]}, "run_times": {"this_property": ["Our DFT code, r²SCAN single point with Bader charges (24 atoms, 256 k-points, spin-polarised): 3.7 min on 16 vCPUs (Intel Xeon)."]}}